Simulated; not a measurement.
{"formula": "BaY2MgO5", "space_group": "Immm", "property": "spin–orbit splittings at the band edges", "method": {"name": "r²SCAN with spin–orbit coupling", "program": "dft", "known_error": "In our tests on 11 semiconductors with no atom heavier than tellurium, r²SCAN's split-off energies were typically 5% under the measured ones (in Carrier and Wei, arXiv:cond-mat/0403409), while its gaps are usually too narrow, and its spin splittings have had only one test against measurement (Sakano et al., arXiv:1205.3005)."}, "notes": ["The bands, and so the gap, were made self-consistent with spin–orbit coupling, with no atom moved.", "The crystal has an inversion, which with time reversal keeps every level twofold, so no band's spins are split.", "Coordinates of k are in the reciprocal axes of the conventional cell.", "The remaining notes are on the crystal's structure and ground state.", "The gap in r²SCAN is typically 20 to 30% too narrow, by our tests."], "structure": {"cell": {"a": 3.769, "b": 5.78, "c": 11.361}, "sites": [["Ba", "2a", 0, 0, 0], ["Y", "4j", 0.5, 0, 0.2953], ["Mg", "2c", 0.5, 0.5, 0], ["O", "2d", 0.5, 0, 0.5], ["O", "8l", 0, 0.2398, 0.3514]], "relaxed_in": "r²SCAN", "starting_structure": "a calculated one, made by putting other elements into a structure from the Materials Project or the Crystallography Open Database and relaxing it with the learned potential PET-OMat"}, "values": {"r²SCAN_gap_without_the_coupling_eV": 3.48, "r²SCAN_gap_with_the_coupling_eV": 3.48, "valence_top_at": "zone-boundary point k = (0, 0, 1)", "conduction_bottom_at": "zone-boundary point k = (0, 0, 1)", "valence_spin_splitting_meV": 0, "valence_spin_splitting_coefficient_α_eV_Å": 0, "conduction_spin_splitting_meV": 0, "conduction_spin_splitting_coefficient_α_eV_Å": 0}, "ground_state": {"method": "r²SCAN", "program": "dft", "energy_above_hull_meV_per_atom": 21, "magnetic_order": "none"}, "notes_on_the_results": {"notes": ["Without the coupling, neither edge is a threefold level that lies clear of the other bands, so no split-off energy is given."]}, "run_times": {"this_property": ["r²SCAN+SOC single point with band energies (9 atoms, 64 k-points, with a search for the band edges over many further k-points): 11 s on 16 vCPUs (AMD EPYC)."]}}